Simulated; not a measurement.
{"formula": "H3B3O6", "space_group": "Pnma", "property": "spin–orbit splittings at the band edges", "method": {"name": "r²SCAN with spin–orbit coupling", "program": "dft", "known_error": "In our tests on 11 semiconductors with no atom heavier than tellurium, r²SCAN's split-off energies were typically 5% under the measured ones (in Carrier and Wei, arXiv:cond-mat/0403409), while its gaps are usually too narrow, and its spin splittings have had only one test against measurement (Sakano et al., arXiv:1205.3005)."}, "notes": ["The bands, and so the gap, were made self-consistent with spin–orbit coupling, with no atom moved.", "The crystal has an inversion, which with time reversal keeps every level twofold, so no band's spins are split.", "Coordinates of k are in the reciprocal axes of the conventional cell.", "The remaining notes are on the crystal's structure and ground state.", "A real form can lie above another if it is made at high pressure or temperature. DFT can also misrank two forms, as r²SCAN puts rutile above anatase, and hcp Co above bcc.", "In a crystal of molecules, the gap in r²SCAN+rVV10 was typically 35 to 45% narrower than by G₀W₀ in our tests."], "values": {"r²SCAN_gap_without_the_coupling_eV": 7.03, "r²SCAN_gap_with_the_coupling_eV": 7.03, "valence_top_at": "near k = (0, 0.25, 0)", "conduction_bottom_at": "Γ", "valence_spin_splitting_meV": 0, "valence_spin_splitting_coefficient_α_eV_Å": 0, "conduction_spin_splitting_meV": 0, "conduction_spin_splitting_coefficient_α_eV_Å": 0}, "structure": {"cell": {"a": 9.691, "b": 5.829, "c": 7.912}, "sites": [["H", "4c", 0.0403, 0.25, 0.2003], ["H", "4c", 0.2049, 0.25, -0.0155], ["H", "4c", 0.4675, 0.25, 0.0265], ["B", "4c", 0.1729, 0.25, 0.4985], ["B", "4c", 0.2934, 0.25, 0.7602], ["B", "4c", 0.4181, 0.25, 0.502], ["O", "4c", 0.0432, 0.25, 0.0752], ["O", "4c", 0.0535, 0.25, 0.4083], ["O", "4c", 0.1715, 0.25, 0.6718], ["O", "4c", 0.2964, 0.25, 0.4108], ["O", "4c", 0.2973, 0.25, 0.9323], ["O", "4c", 0.4159, 0.25, 0.6751]], "relaxed_in": "r²SCAN+rVV10", "starting_structure": "a measured one from the Crystallography Open Database"}, "ground_state": {"method": "r²SCAN+rVV10", "program": "dft", "energy_above_hull_meV_per_atom": 18, "magnetic_order": "none"}, "notes_on_the_results": {"notes": ["Without the coupling, neither edge is a threefold level that lies clear of the other bands, so no split-off energy is given.", "The remaining notes are on the crystal's structure and ground state.", "Its volume ends 8% smaller and its cell's b ends 7% shorter than in the measured structure from which it began. The calculation leaves out thermal and zero-point expansion.", "The crystal lies 18 meV per atom above another structure of this formula, a measured one (COD 9016135) in space group P2_1/c, whose strongest bonds, judged by their lengths, form chains."]}, "run_times": {"this_property": ["r²SCAN single point (48 atoms, 24 k-points): 21 s on 4 vCPUs (AMD EPYC).", "r²SCAN single point (48 atoms, 90 k-points): 9 s on 16 vCPUs (AMD EPYC).", "r²SCAN single point with band energies, 2 runs (48 atoms, 24 k-points): 8 s (bands at 11 k-points) and 15 s (bands at 57 k-points) on 16 vCPUs (AMD EPYC).", "r²SCAN+SOC single point with band energies (48 atoms, 24 k-points, with a search for the band edges over many further k-points): 18 s on 16 vCPUs (AMD EPYC).", "Together these used 15 vCPU-minutes."]}}